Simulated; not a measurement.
{"material": "amorphous Si₀.₉B₀.₁O₁.₉₅ on SiGe", "family": "amorphous insulators on silicon, germanium and other cubic channels", "design": {"channel": "SiGe", "host": "Si", "guest": "B", "share": 0.1, "nitrogen": 0}, "what": "one periodic stack of amorphous Si₀.₉B₀.₁O₁.₉₅ and SiGe(001), with two interfaces", "formula": "B4Ge44O102Si84", "method": "A stack is periodic, with two abrupt interfaces on SiGe(001), and has no native oxide, interlayer, hydrogen or fixed charge. The insulator has just enough extra anions to take the electrons of the faces' cut bonds. The channel is an unstrained, ordered cell of eight atoms, and not a random alloy. The insulator was melted and quenched between the faces by the learned potential PET-MAD, with every mass set to 25 u, under restraints that keep the channel whole, its back bonds free of anions, the anions apart and the film unpolarised. Then r²SCAN relaxed it for up to about eight steps at one k-point, with the channel's inner planes held, and lined up the two sides by the potentials at their atoms. The insulator's edges are medians over 6 cells of the glass alone, which PET-MAD quenched and r²SCAN relaxed. They are from PBE0 with 1/ε∞ of exact exchange, in one snapshot of PET-MAD's zero-point and 300 K vibrations. The channel's edges are HSE06's at r²SCAN's lattice, with the valence edge raised as spin–orbit coupling raises r²SCAN's. The code is our DFT code, but for the channel's lattice and spin–orbit shift and the glass's ε∞, which are VASP's.", "check_against_measurements": {"summary": "This method failed its check, against internal photoemission from one group on 12 channels and photoemission from seven groups on silicon. Between channels, a change in the insulator's conduction edge over the channel's valence edge was 0.68 eV off (root mean square), where 0.5 was allowed and predicting no change gives 0.70. A change of insulator was 0.69 eV off for electrons, against 0.64, and 0.87 for holes, against 0.92. Without silica, both were about twice as far off as predicting no change. Against internal photoemission, the conduction edges of insulators other than silica lay 0.5 eV too low on silicon, on average, and 0.5 eV too high on germanium. Barriers for holes were 0.7 eV too high on average, and Al₂O₃'s and HfO₂'s on silicon 0.9 to 2.3 eV too high. Nine of the alloy channels weren't compared, SiGe among them. The channel's gap, which the barrier for electrons subtracts, is unchecked, as are the density, the permittivity and the bonds.", "properties": {}}, "caveats": ["The potential feels no long-range field, and it sets where the ions near the interface end up, and so the interface's dipole. Melting eight pairs again in r²SCAN moved their mean barriers by up to 0.7 eV, and the standard errors leave that out.", "A stack has a gap if r²SCAN gives it over 0.3 eV at its one k-point. The others are averaged in, and the mean is unsound if they are the majority.", "By our own rule, a cell is partly crystallised if its cations' strongest Bragg peak is over half a perfect crystal's. Glassy ones have 0.15 to 0.4 of it, and some lie between.", "The hybrid's gaps of these glasses can miss those of real films by about 2 eV either way. Silica's is 9.9 eV against a measured 8.9 (Afanas'ev and Stesmans, 2000)."], "this_stack": {"electron_barrier_ev": 3.688, "hole_barrier_ev": 5.452, "r2scan_gap_at_one_k_point_ev": 0.857}, "mean_of_all_stacks": {"electron_barrier_ev": 3.906, "hole_barrier_ev": 5.233, "percent_with_a_gap": 70.0}, "partly_crystallised": false, "strongest_bragg_peak_of_the_cations": 0.208, "mean_atom_of_the_channel_faces": {"bonds_to_insulator_anions": 2.0, "bonds_to_insulator_cations": 0.0, "bonds_along_the_face": 0.0, "share_with_under_four_bonds": 0.062}, "largest_force_left_ev_angstrom": 0.095, "quench_ps": 13.8, "structure_from_learned_potential": {"lattice_angstrom": [[11.106, 0.0, 0.0], [0.0, 11.106, 0.0], [0.0, 0.0, 32.245]], "sites_fractional": [["Si", 0.0179, 0.0702, 0.4432], ["Ge", 0.2357, 0.2406, 0.4299], ["Si", 0.0047, 0.4862, 0.4266], ["Ge", 0.2186, 0.7525, 0.4311], ["Si", 0.5214, 0.996, 0.435], ["Ge", 0.7159, 0.2149, 0.4214], ["Si", 0.5468, 0.513, 0.4381], ["Ge", 0.7471, 0.7291, 0.4258], ["Si", 0.1144, 0.36, 0.3832], ["Ge", 0.3829, 0.116, 0.3923], ["Si", 0.1003, 0.8908, 0.3909], ["Ge", 0.3795, 0.6172, 0.3974], ["Si", 0.6163, 0.3764, 0.3861], ["Ge", 0.8787, 0.1076, 0.385], ["Si", 0.6186, 0.8663, 0.3875], ["Ge", 0.8891, 0.6192, 0.3848], ["Si", 0.9933, 0.2409, 0.342], ["Ge", 0.2452, 0.9985, 0.3473], ["Si", 0.0065, 0.7535, 0.3443], ["Ge", 0.2474, 0.4987, 0.3473], ["Si", 0.4973, 0.2464, 0.3454], ["Ge", 0.7414, 0.9912, 0.3435], ["Si", 0.4947, 0.742, 0.3467], ["Ge", 0.7486, 0.4984, 0.3443], ["Si", 0.1223, 0.125, 0.3014], ["Ge", 0.3778, 0.375, 0.3014], ["Si", 0.1223, 0.625, 0.3014], ["Ge", 0.3778, 0.875, 0.3014], ["Si", 0.6223, 0.125, 0.3014], ["Ge", 0.8778, 0.375, 0.3014], ["Si", 0.6223, 0.625, 0.3014], ["Ge", 0.8778, 0.875, 0.3014], ["Si", 0.0027, 0.0, 0.2583], ["Ge", 0.2472, 0.25, 0.2583], ["Si", 0.0027, 0.5, 0.2583], ["Ge", 0.2472, 0.75, 0.2583], ["Si", 0.5027, 0.0, 0.2583], ["Ge", 0.7472, 0.25, 0.2583], ["Si", 0.5027, 0.5, 0.2583], ["Ge", 0.7472, 0.75, 0.2583], ["Si", 0.1223, 0.375, 0.2153], ["Ge", 0.3778, 0.125, 0.2153], ["Si", 0.1223, 0.875, 0.2153], ["Ge", 0.3778, 0.625, 0.2153], ["Si", 0.6223, 0.375, 0.2153], ["Ge", 0.8778, 0.125, 0.2153], ["Si", 0.6223, 0.875, 0.2153], ["Ge", 0.8778, 0.625, 0.2153], ["Si", 0.0027, 0.25, 0.1722], ["Ge", 0.2472, 0.0, 0.1722], ["Si", 0.0027, 0.75, 0.1722], ["Ge", 0.2472, 0.5, 0.1722], ["Si", 0.5027, 0.25, 0.1722], ["Ge", 0.7472, 0.0, 0.1722], ["Si", 0.5027, 0.75, 0.1722], ["Ge", 0.7472, 0.5, 0.1722], ["Si", 0.1223, 0.125, 0.1292], ["Ge", 0.3778, 0.375, 0.1292], ["Si", 0.1223, 0.625, 0.1292], ["Ge", 0.3778, 0.875, 0.1292], ["Si", 0.6223, 0.125, 0.1292], ["Ge", 0.8778, 0.375, 0.1292], ["Si", 0.6223, 0.625, 0.1292], ["Ge", 0.8778, 0.875, 0.1292], ["Si", 0.0045, 0.9983, 0.0851], ["Ge", 0.2511, 0.2471, 0.0877], ["Si", 0.0053, 0.4974, 0.0868], ["Ge", 0.2457, 0.7552, 0.0858], ["Si", 0.5084, 0.0002, 0.084], ["Ge", 0.7511, 0.2484, 0.0864], ["Si", 0.5057, 0.4996, 0.0863], ["Ge", 0.7482, 0.7507, 0.0859], ["Si", 0.1327, 0.3752, 0.0458], ["Ge", 0.3823, 0.1316, 0.0436], ["Si", 0.1236, 0.8768, 0.0396], ["Ge", 0.3885, 0.6378, 0.0465], ["Si", 0.6318, 0.376, 0.0442], ["Ge", 0.8876, 0.133, 0.0434], ["Si", 0.6372, 0.8808, 0.0398], ["Ge", 0.8873, 0.6283, 0.0455], ["Si", 0.0386, 0.2328, 0.0039], ["Ge", 0.2429, 0.0225, 0.9984], ["Si", 0.0289, 0.7205, 0.0012], ["Ge", 0.2485, 0.5215, 0.0066], ["Si", 0.5104, 0.256, 0.0024], ["Ge", 0.7896, 0.993, 0.9957], ["Si", 0.5267, 0.7365, 0.0015], ["Ge", 0.7436, 0.5235, 0.0026], ["O", 0.7808, 0.5134, 0.9501], ["O", 0.0219, 0.3867, 0.5966], ["O", 0.5058, 0.1726, 0.6775], ["O", 0.7187, 0.9452, 0.5104], ["O", 0.2588, 0.7881, 0.5599], ["O", 0.5515, 0.08, 0.5412], ["Si", 0.04, 0.8989, 0.638], ["Si", 0.4779, 0.8725, 0.6066], ["Si", 0.7681, 0.2625, 0.8783], ["O", 0.6275, 0.6328, 0.9982], ["O", 0.1578, 0.7861, 0.7546], ["O", 0.141, 0.9251, 0.6027], ["O", 0.9192, 0.8665, 0.5409], ["Si", 0.6819, 0.021, 0.7353], ["O", 0.1927, 0.4885, 0.8605], ["O", 0.863, 0.8588, 0.8956], ["O", 0.6198, 0.3048, 0.5449], ["Si", 0.1767, 0.6247, 0.8474], ["O", 0.7146, 0.9959, 0.9471], ["B", 0.4526, 0.2422, 0.7077], ["O", 0.075, 0.6368, 0.8118], ["O", 0.3362, 0.8889, 0.8729], ["Si", 0.8165, 0.8778, 0.7956], ["O", 0.5274, 0.4441, 0.4818], ["O", 0.082, 0.9102, 0.9058], ["Si", 0.3614, 0.0006, 0.9043], ["O", 0.4698, 0.8045, 0.717], ["O", 0.8383, 0.6259, 0.8755], ["Si", 0.5787, 0.948, 0.5239], ["O", 0.2833, 0.6922, 0.6889], ["O", 0.4752, 0.3621, 0.7116], ["O", 0.2545, 0.3572, 0.603], ["O", 0.4442, 0.8457, 0.7986], ["O", 0.1385, 0.1403, 0.986], ["O", 0.1549, 0.1549, 0.7592], ["O", 0.5072, 0.5868, 0.6897], ["Si", 0.441, 0.9032, 0.7522], ["O", 0.8878, 0.4919, 0.5395], ["Si", 0.184, 0.7078, 0.5272], ["O", 0.3033, 0.9808, 0.9497], ["O", 0.6507, 0.5346, 0.5453], ["O", 0.4384, 0.2263, 0.5894], ["Si", 0.0006, 0.3195, 0.9166], ["O", 0.9152, 0.425, 0.4603], ["Si", 0.0402, 0.4734, 0.7011], ["O", 0.7021, 0.0456, 0.6863], ["Si", 0.1955, 0.4704, 0.4897], ["O", 0.9577, 0.7947, 0.6177], ["O", 0.3344, 0.0944, 0.8085], ["O", 0.1409, 0.3006, 0.9069], ["O", 0.3685, 0.2002, 0.734], ["Si", 0.9666, 0.1615, 0.6613], ["O", 0.854, 0.0095, 0.8135], ["O", 0.5511, 0.9653, 0.6348], ["O", 0.9397, 0.9905, 0.4755], ["O", 0.8141, 0.6784, 0.5742], ["O", 0.9827, 0.2103, 0.4546], ["Si", 0.2377, 0.3587, 0.875], ["O", 0.7433, 0.8984, 0.7527], ["O", 0.4712, 0.4256, 0.6333], ["Si", 0.9613, 0.8738, 0.9317], ["Si", 0.825, 0.1458, 0.798], ["O", 0.9686, 0.457, 0.9054], ["O", 0.4889, 0.7205, 0.8687], ["Si", 0.5365, 0.4485, 0.6774], ["O", 0.1062, 0.8641, 0.8329], ["O", 0.1078, 0.4082, 0.5224], ["Si", 0.391, 0.7891, 0.8408], ["O", 0.096, 0.8385, 0.6794], ["O", 0.5154, 0.5453, 0.9218], ["Si", 0.0691, 0.774, 0.7941], ["Si", 0.8508, 0.8954, 0.4983], ["O", 0.9063, 0.2315, 0.8926], ["Si", 0.0358, 0.2324, 0.7493], ["Si", 0.7751, 0.7567, 0.8774], ["Si", 0.3965, 0.3639, 0.5964], ["O", 0.2494, 0.2712, 0.8352], ["O", 0.5421, 0.0081, 0.7482], ["O", 0.8571, 0.2546, 0.6488], ["B", 0.2975, 0.1594, 0.8416], ["O", 0.4586, 0.7519, 0.6346], ["O", 0.7415, 0.803, 0.8309], ["Si", 0.9872, 0.3909, 0.5488], ["O", 0.1769, 0.782, 0.4833], ["Si", 0.4156, 0.4455, 0.9343], ["Si", 0.1528, 0.7316, 0.7079], ["Si", 0.8914, 0.2917, 0.4808], ["Si", 0.4285, 0.7081, 0.6821], ["O", 0.3071, 0.1187, 0.8815], ["Si", 0.291, 0.1068, 0.7603], ["O", 0.1373, 0.4388, 0.6656], ["O", 0.905, 0.4642, 0.6824], ["O", 0.6425, 0.62, 0.4462], ["O", 0.6527, 0.1615, 0.6121], ["O", 0.4675, 0.3515, 0.968], ["Si", 0.5702, 0.1916, 0.5717], ["O", 0.1388, 0.7147, 0.8854], ["O", 0.5002, 0.9312, 0.4805], ["O", 0.6685, 0.1999, 0.9076], ["O", 0.7494, 0.4065, 0.8797], ["O", 0.9326, 0.9633, 0.9702], ["O", 0.6118, 0.1076, 0.4413], ["Si", 0.6022, 0.0897, 0.6529], ["O", 0.9626, 0.0213, 0.6465], ["O", 0.9464, 0.2214, 0.7887], ["B", 0.2467, 0.8827, 0.5873], ["O", 0.973, 0.745, 0.9556], ["O", 0.4292, 0.4399, 0.5548], ["O", 0.5058, 0.0223, 0.9096], ["O", 0.7532, 0.2626, 0.4724], ["O", 0.9713, 0.1631, 0.7112], ["O", 0.782, 0.4593, 0.6101], ["O", 0.2966, 0.5036, 0.9547], ["O", 0.1306, 0.6212, 0.9945], ["O", 0.5431, 0.8533, 0.561], ["O", 0.9241, 0.2717, 0.5293], ["O", 0.0939, 0.2137, 0.6432], ["O", 0.1178, 0.5461, 0.4534], ["Si", 0.8067, 0.3935, 0.6542], ["O", 0.6716, 0.7367, 0.9119], ["O", 0.9329, 0.8028, 0.7816], ["Si", 0.8315, 0.5061, 0.9035], ["O", 0.3489, 0.9374, 0.5999], ["O", 0.0686, 0.6119, 0.7125], ["Si", 0.7795, 0.5392, 0.5685], ["O", 0.6773, 0.4091, 0.6769], ["O", 0.2721, 0.3628, 0.4679], ["O", 0.4756, 0.7593, 0.9543], ["O", 0.8314, 0.7778, 0.4695], ["O", 0.1641, 0.0958, 0.4466], ["O", 0.0563, 0.3747, 0.7384], ["Si", 0.5352, 0.6889, 0.9143], ["B", 0.1132, 0.8319, 0.8743], ["O", 0.9732, 0.3, 0.9656], ["O", 0.7471, 0.2151, 0.8323], ["O", 0.2563, 0.5834, 0.5145], ["O", 0.3143, 0.9718, 0.7427], ["Si", 0.6129, 0.0903, 0.9337], ["O", 0.3719, 0.3714, 0.8942], ["O", 0.7399, 0.1374, 0.7576], ["Si", 0.5574, 0.4313, 0.531], ["Si", 0.13, 0.3469, 0.6273], ["Si", 0.9391, 0.7518, 0.5704], ["O", 0.5722, 0.1436, 0.9787], ["O", 0.2977, 0.6841, 0.828], ["O", 0.0542, 0.6804, 0.5493]]}, "structure_after_r2scan": {"lattice_angstrom": [[11.106, 0.0, 0.0], [0.0, 11.106, 0.0], [0.0, 0.0, 32.245]], "sites_fractional": [["Si", 0.0006, 0.0849, 0.4425], ["Ge", 0.2248, 0.246, 0.4298], ["Si", 0.9944, 0.4914, 0.4253], ["Ge", 0.202, 0.7486, 0.4302], ["Si", 0.516, 0.0063, 0.4325], ["Ge", 0.7094, 0.2285, 0.4213], ["Si", 0.5385, 0.5213, 0.4353], ["Ge", 0.7417, 0.7347, 0.4253], ["Si", 0.1084, 0.365, 0.3832], ["Ge", 0.3733, 0.1217, 0.392], ["Si", 0.0901, 0.8904, 0.3895], ["Ge", 0.3731, 0.6235, 0.3977], ["Si", 0.608, 0.3816, 0.3848], ["Ge", 0.8728, 0.1247, 0.3855], ["Si", 0.615, 0.871, 0.3874], ["Ge", 0.8822, 0.6253, 0.3839], ["Si", 0.9938, 0.2433, 0.341], ["Ge", 0.242, 0.9952, 0.3469], ["Si", 0.0049, 0.7525, 0.3428], ["Ge", 0.2465, 0.4996, 0.3473], ["Si", 0.4942, 0.2456, 0.3446], ["Ge", 0.7443, 0.994, 0.3444], ["Si", 0.4939, 0.7435, 0.3463], ["Ge", 0.7467, 0.4975, 0.3437], ["Si", 0.1223, 0.125, 0.3014], ["Ge", 0.3778, 0.375, 0.3014], ["Si", 0.1223, 0.625, 0.3014], ["Ge", 0.3778, 0.875, 0.3014], ["Si", 0.6223, 0.125, 0.3014], ["Ge", 0.8778, 0.375, 0.3014], ["Si", 0.6223, 0.625, 0.3014], ["Ge", 0.8778, 0.875, 0.3014], ["Si", 0.0027, 0.0, 0.2583], ["Ge", 0.2472, 0.25, 0.2583], ["Si", 0.0027, 0.5, 0.2583], ["Ge", 0.2472, 0.75, 0.2583], ["Si", 0.5027, 0.0, 0.2583], ["Ge", 0.7472, 0.25, 0.2583], ["Si", 0.5027, 0.5, 0.2583], ["Ge", 0.7472, 0.75, 0.2583], ["Si", 0.1223, 0.375, 0.2153], ["Ge", 0.3778, 0.125, 0.2153], ["Si", 0.1223, 0.875, 0.2153], ["Ge", 0.3778, 0.625, 0.2153], ["Si", 0.6223, 0.375, 0.2153], ["Ge", 0.8778, 0.125, 0.2153], ["Si", 0.6223, 0.875, 0.2153], ["Ge", 0.8778, 0.625, 0.2153], ["Si", 0.0027, 0.25, 0.1722], ["Ge", 0.2472, 0.0, 0.1722], ["Si", 0.0027, 0.75, 0.1722], ["Ge", 0.2472, 0.5, 0.1722], ["Si", 0.5027, 0.25, 0.1722], ["Ge", 0.7472, 0.0, 0.1722], ["Si", 0.5027, 0.75, 0.1722], ["Ge", 0.7472, 0.5, 0.1722], ["Si", 0.1223, 0.125, 0.1292], ["Ge", 0.3778, 0.375, 0.1292], ["Si", 0.1223, 0.625, 0.1292], ["Ge", 0.3778, 0.875, 0.1292], ["Si", 0.6223, 0.125, 0.1292], ["Ge", 0.8778, 0.375, 0.1292], ["Si", 0.6223, 0.625, 0.1292], ["Ge", 0.8778, 0.875, 0.1292], ["Si", 0.9999, 0.0017, 0.0847], ["Ge", 0.2478, 0.25, 0.088], ["Si", 0.0015, 0.5005, 0.0869], ["Ge", 0.2438, 0.7566, 0.0856], ["Si", 0.5049, 0.0037, 0.0837], ["Ge", 0.748, 0.2514, 0.0865], ["Si", 0.5028, 0.5025, 0.0861], ["Ge", 0.7444, 0.7531, 0.0859], ["Si", 0.1281, 0.3776, 0.0459], ["Ge", 0.3776, 0.1355, 0.0429], ["Si", 0.1199, 0.88, 0.0396], ["Ge", 0.3835, 0.6374, 0.0448], ["Si", 0.6287, 0.379, 0.0436], ["Ge", 0.8809, 0.1362, 0.0422], ["Si", 0.631, 0.882, 0.0392], ["Ge", 0.8809, 0.6301, 0.0451], ["Si", 0.0327, 0.2378, 0.004], ["Ge", 0.2353, 0.0268, 0.9984], ["Si", 0.0219, 0.7258, 0.0019], ["Ge", 0.2387, 0.5238, 0.0055], ["Si", 0.5016, 0.2651, 0.0023], ["Ge", 0.7787, 0.9977, 0.9947], ["Si", 0.5222, 0.7383, 0.0003], ["Ge", 0.7377, 0.5266, 0.0014], ["O", 0.7756, 0.515, 0.9486], ["O", 0.0106, 0.4206, 0.5956], ["O", 0.473, 0.1655, 0.6772], ["O", 0.7027, 0.9469, 0.5075], ["O", 0.2453, 0.8032, 0.5576], ["O", 0.5476, 0.0908, 0.5408], ["Si", 0.0273, 0.9152, 0.6363], ["Si", 0.4636, 0.8812, 0.6044], ["Si", 0.7601, 0.2661, 0.8776], ["O", 0.622, 0.635, 0.9943], ["O", 0.1449, 0.795, 0.7528], ["O", 0.1252, 0.9385, 0.5999], ["O", 0.9056, 0.8834, 0.5401], ["Si", 0.6703, 0.0278, 0.7347], ["O", 0.1872, 0.4908, 0.8591], ["O", 0.852, 0.8609, 0.8956], ["O", 0.6053, 0.3192, 0.5449], ["Si", 0.167, 0.6258, 0.8456], ["O", 0.7006, 0.0025, 0.9464], ["B", 0.4343, 0.2453, 0.7071], ["O", 0.0683, 0.6366, 0.8088], ["O", 0.323, 0.8932, 0.8718], ["Si", 0.8077, 0.8801, 0.7934], ["O", 0.519, 0.4508, 0.4789], ["O", 0.0711, 0.9105, 0.9046], ["Si", 0.348, 0.0053, 0.9032], ["O", 0.459, 0.8102, 0.715], ["O", 0.8311, 0.6298, 0.8737], ["Si", 0.5644, 0.9586, 0.5217], ["O", 0.2691, 0.7037, 0.6867], ["O", 0.4538, 0.3658, 0.7046], ["O", 0.2412, 0.3809, 0.601], ["O", 0.4264, 0.8518, 0.7964], ["O", 0.13, 0.1435, 0.9857], ["O", 0.1449, 0.1678, 0.7476], ["O", 0.4884, 0.5916, 0.6863], ["Si", 0.4286, 0.9096, 0.7501], ["O", 0.8731, 0.5169, 0.5376], ["Si", 0.1674, 0.7193, 0.5266], ["O", 0.2903, 0.9859, 0.9485], ["O", 0.6346, 0.5502, 0.5431], ["O", 0.4162, 0.2381, 0.584], ["Si", 0.9924, 0.3238, 0.9165], ["O", 0.9026, 0.4338, 0.459], ["Si", 0.0253, 0.487, 0.6998], ["O", 0.6823, 0.059, 0.6858], ["Si", 0.1827, 0.4797, 0.4891], ["O", 0.941, 0.8122, 0.6174], ["O", 0.2941, 0.0867, 0.8067], ["O", 0.1308, 0.3015, 0.905], ["O", 0.3704, 0.2108, 0.7408], ["Si", 0.9515, 0.181, 0.6562], ["O", 0.852, 0.0108, 0.8104], ["O", 0.5428, 0.9716, 0.6316], ["O", 0.9223, 0.9981, 0.4727], ["O", 0.7955, 0.6987, 0.5736], ["O", 0.9753, 0.2203, 0.4612], ["Si", 0.2292, 0.3601, 0.8739], ["O", 0.7341, 0.9044, 0.7507], ["O", 0.4666, 0.4352, 0.627], ["Si", 0.9514, 0.8773, 0.9313], ["Si", 0.8218, 0.1481, 0.7963], ["O", 0.9615, 0.4602, 0.9033], ["O", 0.4797, 0.7301, 0.8671], ["Si", 0.521, 0.4549, 0.6729], ["O", 0.089, 0.8635, 0.8315], ["O", 0.0873, 0.4185, 0.5194], ["Si", 0.3788, 0.7952, 0.8395], ["O", 0.0874, 0.8551, 0.6772], ["O", 0.4982, 0.5513, 0.9196], ["Si", 0.0568, 0.7745, 0.7922], ["Si", 0.8375, 0.9029, 0.4966], ["O", 0.8953, 0.2345, 0.8945], ["Si", 0.0239, 0.2477, 0.7449], ["Si", 0.7661, 0.7598, 0.876], ["Si", 0.3819, 0.3778, 0.5917], ["O", 0.239, 0.2748, 0.8333], ["O", 0.5321, 0.0121, 0.7488], ["O", 0.8409, 0.2698, 0.6416], ["B", 0.2754, 0.1587, 0.8399], ["O", 0.445, 0.7604, 0.6324], ["O", 0.733, 0.8092, 0.8297], ["Si", 0.9701, 0.4141, 0.5482], ["O", 0.16, 0.7873, 0.4818], ["Si", 0.401, 0.4509, 0.9337], ["Si", 0.1391, 0.7451, 0.7054], ["Si", 0.8776, 0.3045, 0.4827], ["Si", 0.4144, 0.7162, 0.6797], ["O", 0.2921, 0.1216, 0.8798], ["Si", 0.2758, 0.1131, 0.7575], ["O", 0.1258, 0.4487, 0.6658], ["O", 0.8915, 0.4721, 0.6801], ["O", 0.6373, 0.6244, 0.4447], ["O", 0.6264, 0.1797, 0.6135], ["O", 0.4532, 0.3653, 0.97], ["Si", 0.5533, 0.205, 0.5705], ["O", 0.1249, 0.7142, 0.8835], ["O", 0.4844, 0.9486, 0.4787], ["O", 0.6552, 0.2047, 0.9048], ["O", 0.7422, 0.4103, 0.8778], ["O", 0.9209, 0.9711, 0.9682], ["O", 0.6155, 0.1093, 0.4389], ["Si", 0.5802, 0.0973, 0.6523], ["O", 0.9515, 0.0383, 0.6448], ["O", 0.9426, 0.2233, 0.7857], ["B", 0.2322, 0.8957, 0.5856], ["O", 0.9634, 0.7507, 0.9565], ["O", 0.4132, 0.4533, 0.5501], ["O", 0.4921, 0.0296, 0.9081], ["O", 0.7408, 0.2728, 0.4732], ["O", 0.9514, 0.1934, 0.7059], ["O", 0.766, 0.4799, 0.6083], ["O", 0.2795, 0.508, 0.9525], ["O", 0.1221, 0.6256, 0.9944], ["O", 0.5233, 0.8635, 0.5581], ["O", 0.9002, 0.2946, 0.5325], ["O", 0.0776, 0.232, 0.6367], ["O", 0.1083, 0.5555, 0.4516], ["Si", 0.7914, 0.4072, 0.6509], ["O", 0.662, 0.7362, 0.9098], ["O", 0.92, 0.799, 0.7791], ["Si", 0.8246, 0.5096, 0.9018], ["O", 0.334, 0.9473, 0.6003], ["O", 0.0508, 0.6279, 0.7085], ["Si", 0.7625, 0.5596, 0.5665], ["O", 0.6625, 0.4175, 0.6747], ["O", 0.2588, 0.3702, 0.4684], ["O", 0.4686, 0.765, 0.9534], ["O", 0.8243, 0.7801, 0.47], ["O", 0.1487, 0.1011, 0.4435], ["O", 0.0417, 0.3928, 0.7384], ["Si", 0.524, 0.6941, 0.9128], ["B", 0.0987, 0.8315, 0.8729], ["O", 0.9704, 0.3094, 0.9659], ["O", 0.7472, 0.2161, 0.8315], ["O", 0.2372, 0.5928, 0.5155], ["O", 0.3053, 0.9814, 0.7378], ["Si", 0.6001, 0.097, 0.9321], ["O", 0.3618, 0.3702, 0.8944], ["O", 0.7317, 0.1419, 0.7572], ["Si", 0.5446, 0.444, 0.5283], ["Si", 0.1165, 0.368, 0.6248], ["Si", 0.9227, 0.7696, 0.5701], ["O", 0.5588, 0.1557, 0.976], ["O", 0.2875, 0.6882, 0.8271], ["O", 0.0389, 0.6965, 0.5504]]}, "definitions": "The barrier for holes is the channel's valence edge less the insulator's, and that for electrons is the insulator's conduction edge less the channel's. By our own rule, the glass's valence edge passes over one filled level for every 20 anions, which in oxides usually puts it 0.2 to 0.7 eV under the highest, and with nitrogen can put it further. Its conduction edge passes over up to as many empty levels that are spread over fewer than ten atoms.", "run_times": ["r²SCAN and HSE06 on the channel's crystal in our DFT code (8 atoms): 40 s on 16 vCPUs (AMD EPYC).", "melt, quench and vibrations of the glass with PET-MAD, 6 runs (118 atoms): 2,269 to 2,342 s each on 4 vCPUs (AMD EPYC).", "r²SCAN relaxation of the glass in our DFT code, 6 runs (118 atoms): 123 to 298 s each on 16 vCPUs (AMD EPYC).", "levels of the glass in our DFT code, once with HSE06 and twice with dielectric-dependent PBE0, 6 runs (118 atoms): 240 to 403 s each on 16 vCPUs (AMD EPYC, Intel Xeon).", "melt and quench of the insulator on the channel with PET-MAD, 10 runs (234 atoms): 546 to 1,451 s each on 16 vCPUs (AMD EPYC, Intel Xeon).", "r²SCAN relaxation of the stack in our DFT code, 10 runs (234 atoms): 187 to 462 s each on 16 vCPUs (AMD EPYC, Intel Xeon)."]}